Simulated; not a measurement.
{"formula": "MnPd3", "space_group": "I4/mmm", "property": "dilute substitutional solute", "of": {"solute": "Al"}, "method": {"name": "r²SCAN supercell, relaxed in a fixed cell and corrected for its strain", "program": "dft", "known_error": "In pure non-magnetic metals, plain r²SCAN missed 22 measured heats of solution by 0.13 eV on average and up to 0.5, 32 changes of volume by 0.6 Å³ and up to 3.8, with transition metals' the worst, and 18 bindings with a vacancy by 0.07 eV and up to 0.2, and all three heats at saturation were 0.3 to 0.7 eV too high; no compound was checked; no magnet was checked in this functional."}, "notes": ["One atom of Al took the place of one of Mn or Pd in an antiferromagnetic supercell of 80 atoms that repeats every 8.7 Å, and the atoms were relaxed in the fixed cell. Each of four unlike sites was calculated.", "An element's sites are numbered in the order in which the structure lists them.", "The remaining notes are on the crystal's structure and ground state.", "r²SCAN can give a metal moments that are too large, or that the real one lacks, and can choose the wrong order."], "values": {"replaces": "Mn", "heat_of_solution_from_its_element_eV": -2.28, "chemical_potential_of_the_replaced_atom_for_that_heat_from_its_element_eV": -1.28, "heat_of_solution_at_saturation_eV": 0.15, "change_of_volume_Å3_per_solute_atom": -1.4}, "structure": {"cell": {"a": 3.897, "c": 15.654}, "sites": [["Mn", "4e", 0, 0, 0.1243], ["Pd", "4c", 0, 0.5, 0], ["Pd", "4d", 0, 0.5, 0.25], ["Pd", "4e", 0, 0, 0.3749]], "relaxed_in": "r²SCAN", "starting_structure": "a measured one from the Crystallography Open Database"}, "ground_state": {"method": "r²SCAN", "program": "dft", "energy_above_hull_meV_per_atom": 0, "magnetic_order": "antiferromagnetic"}, "notes_on_the_results": {"notes": ["Its heat of solution on Mn is −2.28 eV, counted from fcc Al (space group Fm-3m), so dissolving it gives off heat. That is for the growth of the host that favours the solute most, with a chemical potential, counted from the element at 0 K, of −1.28 eV for Mn, in equilibrium with solid Mn₃Pd₁₁ from our own calculations. The heat would be −2.15 eV on Pd1, −1.97 eV on Pd3 and −1.87 eV on Pd2, in the growth that favours each. So those differences needn't be site preferences. The Al prefers the site of Mn to that of Pd1 by 0.17 eV where the host is grown poorest in Mn, and the site of Mn to that of Pd1 by 0.03 eV where it is poorest in Pd. At saturation the heat on Mn is 0.15 eV, with chemical potentials, counted from the elements at 0 K, of −2.35 eV for Al and −1.20 eV for Mn, in equilibrium with solid Pd₁₃Al₅ (structure by analogy) and solid Pd₅Al from the Materials Project. That heat depends on how stable solid Pd₁₃Al₅ really is, for which only a predicted structure was used. The higher the heat at saturation, the less dissolves.", "With the Al on Mn, relaxing moves the nearest atoms: 12 Pd by 0.02 Å inwards. The Al stays on the site, and as nearest neighbours has 12 Pd at 2.72 to 2.76 Å. By the cell's stress and the host's bulk modulus, each atom of Al would shrink the crystal by 1.4 Å³, or 10% of a mean atom's volume. The Al itself has next to no moment. The cell has a net moment of 5.11 μB.", "On Pd1 the Al would change the volume by −1.4 Å³, and has 8 Pd at 2.64 to 2.67 Å and 4 Mn at 2.86 Å. On Pd3 it would change the volume by −1.3 Å³, and has 8 Pd at 2.66 Å and 4 Mn at 2.85 Å. On Pd2 it would change the volume by −1.3 Å³, and has 8 Pd at 2.68 Å and 4 Mn at 2.85 Å.", "No site between the atoms was calculated. Each cell was relaxed again after the Al had been pushed 0.3 Å off its place, so that no symmetry could hold it. That gained no more than 0.02 eV. A lower form may still have been missed. Zero-point motion and the entropy of vibrations are left out."]}, "run_times": {"this_property": ["Choice of a supercell: 2 s on 16 vCPUs (AMD EPYC).", "r²SCAN single point (16 atoms, 700 k-points, spin-polarised): 3.2 min on 16 vCPUs (AMD EPYC).", "r²SCAN single point, 3 runs (spin-polarised): from 3.3 min (16 atoms, 700 k-points) to 11 min (80 atoms, 140 k-points) on 16 vCPUs (AMD EPYC), summing to 19 min.", "r²SCAN single point, 3 runs (80 atoms, 140 k-points, spin-polarised): 14 to 18 min each on 32 vCPUs (Intel Xeon), summing to 48 min.", "r²SCAN relaxation in a fixed cell, 12 runs (80 atoms, 18 k-points, spin-polarised): from 2.7 min (4 steps) to 7.8 min (5 steps) on 16 vCPUs (AMD EPYC), summing to 60 min.", "Together these used 47 vCPU-hours.", "Its runs, timed or not, include those on the perfect crystal, but not any shared ones behind its elements' energies and its competing phases."]}}